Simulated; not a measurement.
{"formula": "Zn(N3)2", "space_group": "C2", "property": "orbital make-up of the electronic states", "method": {"name": "r²SCAN, with Löwdin's projections of the states", "program": "our DFT code", "known_error": "In our tests on 61 crystals, our DFT code and VASP agreed within 0.05 eV on a centre and 1 point on a share nine times in ten, but another choice of orbitals often changes a share by 10 to 60% of itself, and typically moves a centre by 0.1 eV, or by 0.3 for an early metal's d and 0.7 for a metal's p."}, "notes": ["Our DFT code projects the states on free atoms' orbitals, made orthogonal by Löwdin's method, and our own script averages over energy, so counts and shares are approximate.", "A shell's centre is the mean energy of the middle 80% of its filled states, over all its element's atoms, and its marks are the means around their 10% and 90% points. Its count includes its share of the bonds, so a formally empty shell has one too.", "What a shell has below the lowest energy that is counted, as in the 2s bands of N, O and F, is left out, so its count can be short.", "In our tests against measurement (in arXiv:1505.05245 and arXiv:2007.11150), r²SCAN put the d states of Zn and Cd 1.6 to 3.2 eV too high.", "Energies are from the valence-band top, and states are counted down to −12 eV, or −17 for Zn 3d. A shell may have gaps between its marks, so its centre is a mean and needn't be a level. Weight in a distant band can pull a mark far out, and the centre too.", "The shares of the highest filled and the lowest empty state are means over any states that are degenerate with them. Those within 0.3 eV can differ, since a flatter band nearby can outweigh that state.", "The rest of the states lies in shells that aren't named, such as most elements' outer s, or in no orbital, as between the atoms. Most metals' empty p shells aren't projected on, so their neighbours' counts and shares take in part of that weight.", "The remaining notes are on the crystal's structure and ground state.", "r²SCAN makes azides too stable beside N₂. So an azide can seem stable though the real one would release energy by giving off N₂.", "The gap in r²SCAN is typically 20 to 30% too narrow, by our tests."], "values": {"filled_shells": {"Zn 3d": {"electrons_per_atom": 9.9, "centre_eV": -5.15, "lower_mark_eV": -7.1, "upper_mark_eV": -3.8}, "N 2p": {"electrons_per_atom": 3.3, "centre_eV": -4.61, "lower_mark_eV": -7.9, "upper_mark_eV": -0.4}}, "shares_within_0.3_eV_of_the_valence_band_top_percent": {"N 2p": 94, "Zn 3d": 4, "the rest": 2}, "shares_within_0.3_eV_of_the_conduction_band_bottom_percent": {"N 2p": 77, "the rest": 23}, "shares_of_the_highest_filled_state_percent": {"N 2p": 94, "Zn 3d": 5, "the rest": 1}, "shares_of_the_lowest_empty_state_percent": {"N 2p": 79, "the rest": 21}}, "structure": {"cell": {"a": 10.97, "b": 5.635, "c": 7.185, "beta": 117.37}, "sites": [["Zn", "4c", 0.1412, 0, 0.931], ["N", "2a", 0, 0.4399, 0], ["N", "2a", 0, 0.641, 0], ["N", "2a", 0, 0.8579, 0], ["N", "2b", 0, 0.1806, 0.5], ["N", "4c", 0.0848, 0.1899, 0.6738], ["N", "4c", 0.1555, 0.6727, 0.4965], ["N", "4c", 0.1875, 0.6871, 0.6706], ["N", "4c", 0.2191, 0.7072, 0.856]], "relaxed_in": "r²SCAN", "starting_structure": "a calculated one from the Materials Cloud three-dimensional crystals database, as copied in the data set Massive Atomic Diversity"}, "ground_state": {"method": "r²SCAN", "program": "our DFT code", "energy_above_hull_meV_per_atom": 415, "magnetic_order": "none"}, "run_times": {"this_property": ["Our DFT code, r²SCAN single point with density of states (14 atoms, 100 k-points, 1,296-point k-mesh for the density of states): 30 s on 16 vCPUs (AMD EPYC)."]}}